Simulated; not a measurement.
{"formula": "AgAlSnSe4", "space_group": "I-4", "property": "lattice thermal conductivity", "of": {"temperature_K": 600}, "method": {"name": "the phonons' Boltzmann equation with three-phonon, four-phonon and isotope scattering, and wave-like tunnelling between branches, on forces from r²SCAN+rVV10", "program": "The DFT code, phono3py 4.13 and FourPhonon 1.3, with our own scripts for the force constants", "known_error": "In our test of r²SCAN near 300 K on 7 crystals with such strongly damped phonons, it was typically a factor of 1.4 from the measured value, and mostly too low."}, "notes": ["The crystal is taken as perfectly ordered, and any mixing of its elements on one kind of site, as in a solid solution, would usually lower the conductivity, and greatly if their masses differ widely.", "The conductivity is a mean over directions, for the perfect lattice as it is at 0 K, whether or not that survives to this temperature.", "The force constants were fitted to the forces in 206 randomly displaced supercells, with Born charges found by perturbation theory with r²SCAN.", "The strongest bonds set the cubic forces' share, which says little of a loosely held atom.", "The carriers' medians are weighted by the heat that each mode carries, and that of the free path needn't be the product of the other two. These medians follow whichever modes still carry the heat, so more scattering can raise them.", "Branches are counted from the lowest at each wavevector.", "The phonons' mesh has 1,694 wavevectors, and a listed mode's share of the heat is that of all its equivalent wavevectors together. The modes nearest Γ also stand for the longer waves that the mesh misses, so their shares, and those of the lowest frequencies, depend on the mesh. The four-phonon rates are sampled at random, so the lifetime and share of a mode that is scattered mostly that way can be far off.", "Tunnelling between branches is in the conductivity, and is left out of the shares of the heat and of the medians.", "Wavevectors q are in the reciprocal axes of the conventional cell.", "The values leave out spin–orbit coupling.", "The remaining notes are on the crystal's structure and ground state.", "r²SCAN+rVV10 puts Cu's and Ag's filled d levels too high, so such a compound's gap is typically 0.6 to 1.1 eV too narrow, and can close."], "caution": "Some of these results are doubtful; see the notes after them.", "structure": {"cell": {"a": 5.907, "c": 10.712}, "sites": [["Ag", "2a", 0, 0, 0], ["Al", "2c", 0, 0.5, 0.25], ["Sn", "2b", 0, 0, 0.5], ["Se", "8g", 0.2465, 0.2402, 0.3563]], "relaxed_in": "r²SCAN+rVV10", "starting_structure": "a calculated one from the Materials Project"}, "values": {"conductivity_W_per_m_K": 0.92, "conductivity_by_axis_W_per_m_K": {"a": 0.9, "b": 0.9, "c": 0.96}, "isotopically_pure_conductivity_W_per_m_K": 0.92, "conductivity_in_100_nm_grains_W_per_m_K": 0.69, "conductivity_by_axis_within_one_100_nm_grain_W_per_m_K": {"a": 0.66, "b": 0.66, "c": 0.76}, "frequency_below_which_heat_is_carried_in_100_nm_grains_cm-1": {"50%": 29, "90%": 68}, "percent_of_heat_by_the_lowest_three_branches_in_100_nm_grains": 78, "lattice_thermal_diffusivity_mm2_per_s": 0.6, "isochoric_heat_capacity_MJ_per_m3_K": 1.53, "heat_carriers": {"median_free_path_nm": 26, "median_speed_km_per_s": 1.6, "median_lifetime_ps": 14, "percent_of_heat_capacity_that_carries_half_the_heat": 0.54}, "frequency_below_which_heat_is_carried_cm-1": {"50%": 23, "90%": 63}, "percent_of_heat_by_frequency_cm-1": {"0 to 10": 10, "10 to 20": 28, "20 to 30": 28, "30 to 40": 15, "40 to 50": 4, "50 to 60": 4, "60 to 70": 5, "70 to 80": 3, "over 80": 4}, "percent_of_heat_by_branch": {"1": 38, "2": 25, "3": 21, "4": 3, "5": 4, "6": 5, "7 to 21": 5}, "modes_that_carry_the_most_heat": [{"branch": 1, "at": "q = (1/11, 0, 0)", "equivalent_wavevectors": 4, "frequency_cm-1": 9, "speed_km_per_s": 1.8, "lifetime_ps": 120, "percent_of_heat": 5.0}, {"branch": 3, "at": "q = (1/11, 0, 0)", "equivalent_wavevectors": 4, "frequency_cm-1": 16, "speed_km_per_s": 3.0, "lifetime_ps": 37, "percent_of_heat": 4.3}, {"branch": 3, "at": "q = (1/11, 0, 1/7)", "equivalent_wavevectors": 8, "frequency_cm-1": 23, "speed_km_per_s": 3.2, "lifetime_ps": 16, "percent_of_heat": 3.3}, {"branch": 1, "at": "q = (1/11, 0, 1/7)", "equivalent_wavevectors": 8, "frequency_cm-1": 8, "speed_km_per_s": 1.3, "lifetime_ps": 86, "percent_of_heat": 3.1}, {"branch": 1, "at": "q = (1/11, 1/11, 1/7)", "equivalent_wavevectors": 8, "frequency_cm-1": 12, "speed_km_per_s": 1.8, "lifetime_ps": 52, "percent_of_heat": 3.1}, {"branch": 2, "at": "q = (1/11, 0, 1/7)", "equivalent_wavevectors": 8, "frequency_cm-1": 14, "speed_km_per_s": 2.0, "lifetime_ps": 35, "percent_of_heat": 2.8}, {"branch": 3, "at": "q = (0, 0, 1/7)", "equivalent_wavevectors": 2, "frequency_cm-1": 14, "speed_km_per_s": 3.1, "lifetime_ps": 55, "percent_of_heat": 2.7}, {"branch": 2, "at": "q = (1/11, 0, 0)", "equivalent_wavevectors": 4, "frequency_cm-1": 11, "speed_km_per_s": 2.0, "lifetime_ps": 50, "percent_of_heat": 2.6}], "heat_capacity_weighted_anharmonic_linewidth_percent_of_frequency": 5.5, "that_linewidth_without_four_phonon_scattering_percent": 3.3, "cubic_forces_at_classical_thermal_displacements_percent_of_harmonic": 27, "four_phonon_percent_of_heat_carrying_phonons_scattering": 29, "tunnelling_percent_of_conductivity": 12}, "ground_state": {"method": "r²SCAN+rVV10", "program": "dft", "energy_above_hull_meV_per_atom": 14, "magnetic_order": "none"}, "notes_on_the_results": {"notes": ["The conductivity would be 43% higher without four-phonon scattering, and unchanged in the relaxation-time approximation.", "Our own correction for the longest sound waves, which phono3py's mesh samples poorly, gives 12% of the conductivity.", "The grains' walls are taken to scatter every phonon. The conductivity in grains includes 0.11 W/(m K) of tunnelling, which was calculated again with the walls' scattering added to the modes' widths. The values by axis within one grain include tunnelling.", "Tunnelling isn't calculated again for the mean values without four-phonon scattering and with one isotope of each element, but is held at 0.11 W/(m K).", "By the fitted force constants, the lowest optical mode at Γ is 47 cm⁻¹, moving the atoms mostly perpendicular to c, with 49% of its kinetic energy on Se and 45% on Ag; and the lowest mode of the waves that double the cell, at q = (1/2, 0, 1/2), is 34 cm⁻¹, with 51% of its kinetic energy on Se, 25% on Ag and 20% on Sn. Under 40 cm⁻¹ the fit can be off by tens of cm⁻¹, and can hide a weak instability. A mode can be low because its atoms are heavy, so these shares needn't show which atom is held most loosely.", "At 600 K its phonons are strongly damped. Heat then also shifts their frequencies, which is left out, and can change the value by a third or more.", "A separate calculation of its harmonic spectrum, by frozen waves, found no imaginary mode at its own wavevectors."]}, "run_times": {"this_property": ["Drawing of randomly displaced supercells: 2 s on 4 vCPUs (AMD EPYC).", "r²SCAN+rVV10 single point, 154 runs: from 7 s (35 atoms, 6 k-points) to 17 s (35 atoms, 12 k-points) on 16 vCPUs, summing to 28 min.", "r²SCAN+rVV10 single point, 56 runs: from 13 s (21 atoms, 9 k-points) to 34 s (21 atoms, 12 k-points) on 4 vCPUs (AMD EPYC), summing to 19 min.", "r²SCAN DFPT permittivity and Born charges with their ground state (7 atoms, 75 k-points, 6×6×6 k-mesh for the density and further k-points of its own for the field's response): 30 s on 16 vCPUs (AMD EPYC).", "phono3py and FourPhonon, phonon Boltzmann transport with three-phonon scattering and randomly sampled four-phonon processes, after a fit of force constants to given forces (7 atoms, 1,694 three-phonon q-points): 6.0 min on 16 vCPUs (AMD EPYC).", "Together these used 11 vCPU-hours."]}}